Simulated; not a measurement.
{"formula": "Pb0.875Ni0.125S", "space_group": "Fm-3m", "property": "random alloy", "of": {"alloy": "Pb1-xNixS", "x": 0.125}, "method": {"name": "r²SCAN+rVV10 on a special quasirandom cell of 64 atoms, at 0 K and without the entropy of mixing; the gap is HSE06's without spin–orbit coupling, from that cell's highest filled level to its lowest empty one", "program": "The DFT code, and icet 4.0 for the arrangement", "known_error": "In our tests on 44 magnetic insulators of 3d metals, HSE06 missed the measured gap, mostly an edge of absorption, by 0.7 eV on average, and was usually too wide."}, "notes": ["The gap is that of one small arrangement, whose outermost levels may lie on a few atoms, so it can differ in a larger cell.", "The cell's spins were started in the antiferromagnetic order that was found for NiS. No other start was tried, so a lower state may exist, and a real alloy's spins may be disordered. The mixing energy is taken from each end member's own lowest state, which for PbS has no moments.", "Without a U, r²SCAN's gap in a compound with moments on an open d shell can be several times too narrow, or missing.", "HSE06 can hold up the moments of an open d shell, and open a false gap in a compound that is really a metal, or make a real gap far too wide.", "r²SCAN+rVV10 can choose the wrong magnetic order for an end member, or give one to a crystal that really has none.", "Spin–orbit coupling is left out, which may narrow the gap.", "The cell holds only 4 Ni atoms, so it is a rough stand-in for a random alloy.", "The distances are means over each shared site's 6 nearest atoms.", "The formation energy is relative to fcc Pb, ferromagnetic fcc Ni and orthorhombic S₈.", "Our list of phases has no other structure of this formula, so none was compared."], "caution": "Some of these results are doubtful; see the notes after them.", "structure": {"cell": {"a": 5.88}, "sites": [[{"Pb": 0.875, "Ni": 0.125}, "4a", 0, 0, 0], ["S", "4b", 0.5, 0.5, 0.5]], "relaxed_in": "r²SCAN+rVV10", "starting_structure": "one between the relaxed PbS and NiS, both begun in the structure of PbS, which is a measured one from the Crystallography Open Database"}, "values": {"band_gap_eV": 0.91, "mixing_energy_meV_per_atom": 68.5, "interaction_parameter_eV_per_shared_site": 1.252, "formation_energy_eV_per_atom": -0.577, "net_spin_moment_μB_per_atom": 0.0, "mean_sizes_of_spin_moments_in_atomic_spheres_μB": {"Ni": 1.41}, "density_g_per_cm3": 7.21, "volume_Å3_per_atom": 25.4, "volume_above_vegards_law_percent": 4.2, "mean_nearest_neighbour_distances_Å": {"Pb–S": 2.98, "Ni–S": 2.8}}, "ground_state": {"method": "r²SCAN+rVV10", "program": "dft", "energy_above_hull_meV_per_atom": 73}, "notes_on_the_results": {"notes": ["By a learned potential, NiS would distort in this structure and gain 1 meV per atom. Its energy and volume leave that out, while the alloy's cell was free to distort, so the mixing energy may be too low, and the departure from Vegard's law may be the distortion's.", "Among measured and predicted phases the hull is of PbS (Fm-3m) and NiS (P6_3/mmc), and lies 5 meV per atom below the end members in this structure, from which the mixing energy is taken.", "The structure is the supercell's average, in PbS's symmetry, and the atoms lie up to 0.78 Å from its sites. A learned potential took the relaxation's first steps, and DFT finished it."]}, "run_times": {"this_property": ["r²SCAN+rVV10 single point, 20 runs: from 2 s (2 atoms, 13×13×13 k-mesh, light settings) to 2.7 min (4 atoms, 1,372 k-points, spin-polarised, light settings) on 4 vCPUs, summing to 6.5 min.", "r²SCAN+rVV10 single point (8 atoms, 864 k-points, spin-polarised, light settings): 9 s on 16 vCPUs (Intel Xeon).", "r²SCAN+rVV10 single point (64 atoms, 72 k-points, spin-polarised): 29 min on 32 vCPUs (AMD EPYC).", "r²SCAN+rVV10 relaxation, 11 runs (2 atoms): from 7 s (7×7×7 k-mesh, 5 steps) to 63 s (15×15×15 k-mesh, spin-polarised, 4 steps) on 4 vCPUs, summing to 5.9 min.", "r²SCAN+rVV10 relaxation, 8 runs (spin-polarised): from 14 s (4 atoms, 864 k-points, 7 steps) to 93 min (64 atoms, 36 k-points, 7 steps) on 16 vCPUs, summing to 1.7 h.", "r²SCAN+rVV10 single point with band energies, 2 runs (2 atoms, 432 k-points): 2 s (bands at 97 k-points) and 2 s (bands at 12 k-points) on 4 vCPUs (Intel Xeon).", "r²SCAN+rVV10 single point with band energies, 3 runs (4 atoms, 4,000 k-points, spin-polarised): from 13 s (bands at 396 k-points) to 33 s (bands at 1,259 k-points) on 16 vCPUs, summing to 59 s.", "r²SCAN+rVV10 single point with band energies, 2 runs (64 atoms, 72 k-points, spin-polarised): 30 min (bands at 77 k-points) and 45 min (bands at 51 k-points) on 32 vCPUs (AMD EPYC).", "r²SCAN+rVV10+SOC single point with band energies, 2 runs (2 atoms, 6×6×6 k-mesh): 8 s (bands at 7 k-points) and 18 s (with a search for the band edges over many further k-points) on 4 vCPUs (Intel Xeon).", "The learned potential PET-OMat, first guess at the structure, which DFT may not use (2 atoms): 9 s on 4 vCPUs (AMD EPYC).", "r²SCAN+rVV10 relaxation, with its SCF unconverged (8 atoms, 400 k-points, spin-polarised, 2 steps): 86 s on 16 vCPUs (AMD EPYC).", "The learned potential PET-OMat, relaxations of the shaken end members, with the choice of their supercell (64 atoms): 63 s on 4 vCPUs (AMD EPYC).", "icet and the learned potential PET-OMat, search for a special quasirandom structure, and its relaxation to start DFT from (64 atoms): 55 s on 4 vCPUs (AMD EPYC).", "HSE06 single point with band energies, 3 runs (64 atoms, 4 k-points, spin-polarised): from 1.9 h (bands at 2 k-points) to 7.0 h (bands at 7 k-points) on 32 vCPUs (AMD EPYC), summing to 14 h.", "PBEsol+U single point, 2 runs (64 atoms, 2 k-points, spin-polarised): 47 s to 2.9 min each on 16 vCPUs (AMD EPYC).", "PBEsol+U search for the lowest filling of the orbitals (64 atoms, 2 k-points, spin-polarised, light settings): 2.1 min on 16 vCPUs (AMD EPYC).", "Together these used 519 vCPU-hours.", "Of these, the runs added for a random alloy's supercell (methods run: r²SCAN+rVV10, a learned potential, HSE06, PBEsol+U) used 519 vCPU-hours.", "A calculation may also rest on runs that weren't added for it.", "Its runs, timed or not, include those on its pure end members."]}}